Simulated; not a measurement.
{"formula": "Ni6Ge2Sb", "space_group": "P-62m", "property": "electric field gradients and quadrupole couplings", "method": {"name": "r²SCAN", "program": "our DFT code", "known_error": "In our tests on 74 crystals, 83 quadrupole couplings of various elements lay typically 10% from the measured ones, and within 25% four times in five, though small ones can be far off."}, "notes": ["The gradients are for atoms at rest. Vzz is the tensor's principal value of largest size. A coupling is the size of eQVzz/h, for the isotope's tabulated quadrupole moment Q (Stone, IAEA, INDC(NDS)-0833, 2021). A site's number counts its element's sites in the structure's order.", "Spin–orbit coupling is left out, which can move the gradients at and beside Sb. In our tests it moved some heavy elements' by next to nothing, and Bi's in Bi₂Se₃ by over half."], "caution": "Some of these results are doubtful; see the notes after them.", "structure": {"cell": {"a": 6.651, "c": 2.956}, "sites": [["Ni", "3f", 0.3062, 0, 0], ["Ni", "3g", 0.6198, 0, 0.5], ["Ge", "2c", "1/3", "2/3", 0], ["Sb", "1b", 0, 0, 0.5]], "relaxed_in": "r²SCAN", "starting_structure": "a guess, made by putting other elements into another crystal's structure, and relaxing or resizing it with learned potentials"}, "values": {"sites": {"Ni1": {"Vzz_1e21_V_per_m2": -2.63, "asymmetry": 0.58, "isotope": "61Ni", "quadrupole_coupling_size_MHz": 10.3, "highest_NQR_line_MHz": 5.44}, "Ni2": {"Vzz_1e21_V_per_m2": 1.46, "asymmetry": 0.21, "isotope": "61Ni", "quadrupole_coupling_size_MHz": 5.74, "highest_NQR_line_MHz": 2.89}, "Ge": {"Vzz_1e21_V_per_m2": 13.3, "asymmetry": 0.0, "isotope": "73Ge", "quadrupole_coupling_size_MHz": 63.2, "highest_NQR_line_MHz": 10.5}, "Sb": {"Vzz_1e21_V_per_m2": 17.1, "asymmetry": 0.0, "Vzz_axis": "along c", "isotope": "121Sb", "quadrupole_coupling_size_MHz": 224, "highest_NQR_line_MHz": 67.3}}}, "ground_state": {"method": "r²SCAN", "program": "our DFT code", "energy_above_hull_meV_per_atom": 115, "magnetic_order": "none"}, "notes_on_the_results": {"notes": ["By Löwdin's projections, Sb's p orbital along the axis of Vzz holds 1.08 electrons, and the two across it 1.30 each on average. These counts move charge from anions to cations, so they compare only between sites with like neighbours, and to about 0.03 electron. In our tests such counts followed large changes of a gradient, but not always those of about 10%.", "The gradient at Ni1 and Ni2 is less sure than the known error says. In our repeats of gradients over 0.3 × 10²¹ V/m² that passed our other checks, our DFT code's and VASP's sizes differed by over a quarter at 17 of 48 sites of Ni and 12 of 44 of Ir, against 4% of all others.", "At Ni1, Ni2 and Ge, a coarser mesh of k-points may change the gradient by up to a quarter, or by 0.04 × 10²¹ V/m² where it is small."]}, "run_times": {"this_property": ["Our DFT code, r²SCAN single point with electric field gradients (9 atoms, 4,116 k-points): 27 s on 16 vCPUs (AMD EPYC).", "Our DFT code, r²SCAN single point with electric field gradients (9 atoms, 2,100 k-points): 64 s on 4 vCPUs (Intel Xeon).", "Our DFT code, r²SCAN single point (9 atoms, 1,088 k-points): 27 s on 4 vCPUs (AMD EPYC).", "Together these used 13 vCPU-minutes."]}}